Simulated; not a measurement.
{"formula": "ZrTe3O8", "space_group": "Ia-3", "property": "relaxed structure and formation energy", "method": {"name": "r²SCAN", "program": "our DFT code", "known_error": "On oxides and halides in our tests, it missed measured formation enthalpies by 0.07 eV per atom and volumes by 1% on average. Its competing phases and elements may have used any of our builds. Put on one zero, their energies agreed within 0.13 meV per atom in nine of ten, but about one magnetic run in fifty ended in another state."}, "notes": ["A learned potential took the relaxation's first steps, and DFT finished it. No distortion of lower symmetry was looked for, except any that an order of spins or orbitals brings, so the crystal may be unstable against one.", "The values with spin–orbit coupling rest on a further run, with no atom moved. All the others leave it out. In our tests on six compounds, our DFT code and VASP differed by 0.01 eV per atom on average in the coupling's effect on the formation energy.", "The hull is built from a list of measured and predicted phases of these elements, in the same method. Most of those were relaxed by a learned potential and then loosely by DFT, which in a few left the potential's cell as it was.", "In our tests the cohesive energies of 22 transition metals missed by 0.4 eV per atom on average, and a compound carries its elements' errors in proportion.", "A label such as O1 counts that element's sites, in the structure's order.", "Our list of phases has no other structure of this formula, so none was compared.", "The gap in r²SCAN is typically 20 to 30% too narrow, by our tests.", "With spin–orbit coupling a gap in r²SCAN is usually too narrow, so it needn't be nearer the real one than the gap without."], "caution": "Some of these results are doubtful; see the notes after them.", "structure": {"cell": {"a": 11.391}, "sites": [["Zr", "8a", 0, 0, 0], ["Te", "24d", 0.203, 0, 0.25], ["O", "16c", 0.1667, 0.1667, 0.1667], ["O", "48e", 0.0637, 0.1394, 0.5996]], "relaxed_in": "r²SCAN", "before_relaxation": {"source": "a measured one from the Crystallography Open Database", "space_group": "Ia-3", "cell": {"a": 11.308}, "sites": [["Zr", "8a", 0, 0, 0], ["Te", "24d", 0.2064, 0, 0.25], ["O", "16c", 0.1707, 0.1707, 0.1707], ["O", "48e", 0.0621, 0.138, 0.6035]]}}, "values": {"formation_energy_eV_per_atom": -1.75, "energy_above_hull_meV_per_atom": 0, "cohesive_energy_eV_per_atom": 4.69, "band_gap_eV": 4.27, "gap_is_direct": true, "least_direct_gap_eV": 4.27, "density_g_per_cm3": 5.41, "volume_Å3_per_atom": 15.4, "magnetic_order": "none", "formation_energy_with_spin_orbit_eV_per_atom": -1.735, "band_gap_with_spin_orbit_eV": 4.11, "least_direct_gap_with_spin_orbit_eV": 4.11, "dimensions_of_bonding": 3, "is_polar": false, "nearest_neighbours_Å": {"Te–O": 1.87, "Zr–O": 2.08}, "neighbours": {"Zr": "6 O at 2.08 Å [ZrO₆ octahedron]", "Te": "4 O (2 at 1.87 and 2 at 2.16 Å, the nearest two 102° apart)", "O1": "3 Te at 2.16 Å", "O2": "1 Te at 1.87 Å and 1 Zr at 2.08 Å (Te–O–Zr 136°)"}, "lowest_mixture_of_other_formulas": [{"formula": "TeO2", "space_group": "P4_32_12", "share_of_atoms": 0.75, "formation_energy_eV_per_atom": -1.056, "structure_is_from": "the Materials Project"}, {"formula": "ZrO2", "space_group": "P2_1/c", "share_of_atoms": 0.25, "formation_energy_eV_per_atom": -3.742, "structure_is_from": "the Materials Project"}], "energy_above_that_mixture_meV_per_atom": -22}, "measured": ["Measured at an unlisted temperature: a = 11.308 Å (Zeitschrift für Kristallographie - New Crystal Structures 218, 293, 2003; COD 8100418). The relaxed volume is 2.2% larger. In the measured cell, the relaxed fractional coordinates put every atom within 0.08 Å of its measured place.", "Measured: volume 15.06 Å³/atom (293 K, diffraction)."], "notes_on_the_results": {"notes": ["Through its 6 O, Zr shares corners with 6 Te. Through its 4 O, Te shares corners with 2 Zr and 4 Te (Te–O–Te 118°).", "The formation energy is relative to ω-Zr (lower in r²SCAN than its usual form), trigonal Te and O₂ molecules.", "The relaxed crystal is itself among the listed phases, one from the Materials Project, and the Materials Project or the COD lists a sample in its space group.", "No moments survive from a start with parallel spins.", "The band gap is direct, at Γ.", "Its band edges weren't searched for again with spin–orbit coupling, so its gap with that may be too wide."]}, "run_times": {"relaxation_and_ground_state": ["The learned potential PET-MAD, first guess at the structure, which DFT may not use (48 atoms): 19 s on 4 vCPUs (AMD EPYC).", "Our DFT code, r²SCAN single point, 2 runs (48 atoms): 10 s (4×4×4 k-mesh) and 21 s (3×3×3 k-mesh, spin-polarised) on 16 vCPUs (Intel Xeon).", "Our DFT code, r²SCAN single point (48 atoms, 2×2×2 k-mesh): 15 s on 4 vCPUs (AMD EPYC).", "Our DFT code, r²SCAN relaxation (48 atoms, 3×3×3 k-mesh, 7 steps): 9 s on 16 vCPUs (AMD EPYC).", "Our DFT code, r²SCAN single point with band energies, 2 runs (48 atoms, 3×3×3 k-mesh): 5 s (bands at 2 k-points) and 13 s (bands at 25 k-points) on 16 vCPUs (AMD EPYC).", "Our DFT code, r²SCAN+SOC single point with band energies (48 atoms, 2×2×2 k-mesh, bands at 9 k-points): 22 s on 16 vCPUs (AMD EPYC).", "Together these used 24 vCPU-minutes."]}}